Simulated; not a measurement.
{"formula": "CdSb", "space_group": "Pbca", "property": "the gap and the moments in HISS, a hybrid with two range separations", "method": {"name": "a middle-range hybrid, starting from the crystal as relaxed in r²SCAN+rVV10", "program": "dft", "run_in": "HISS", "in_general": "HISS has exact exchange only at middle range (Lucero et al., 2012). Spin–orbit coupling and zero-point motion are left out. Allowing for those, in our tests it usually beat HSE06 in main-group semiconductors above 1.5 eV (tetrahedral ones mostly within 0.3), copper and silver halides, and wide-gap ionic crystals, though there it stays too narrow. Narrower gaps were too wide, and transition-metal oxides' by up to 3 eV. The DFT code gives the levels and the moments, and our own scripts find the band edges among them.", "caveats": ["The authors of HISS fitted its three parameters partly to the band gaps of a small set of solids, and this crystal may have been among them."]}, "notes": ["The DFT code calculated the crystal as relaxed in r²SCAN+rVV10, with no atom moved, in HISS, which has exact exchange only at middle range, on PBE: at most 36%, where two electrons are 0.8 Å apart, and none where they meet or are far apart."], "structure": {"cell": {"a": 6.495, "b": 8.283, "c": 8.573}, "sites": [["Cd", "8c", 0.0457, 0.1207, 0.1334], ["Sb", "8c", 0.1398, 0.574, 0.8966]], "relaxed_in": "r²SCAN+rVV10", "starting_structure": "a measured one from the Crystallography Open Database"}, "values": {"band_gap_by_HISS_in_eV": 0.72, "excess_of_the_least_direct_gap_over_the_band_gap_by_HISS_in_eV": 0.32}, "notes_on_the_results": {"notes": ["Band gap (HISS): 0.72 eV, indirect, from a point near k = (0.43, 0, 0) to a point near k = (0.28, 0.23, 0.13). At their nearest, the two edges' k-points lie 0.25 Å⁻¹ apart. The least direct gap is 1.04 eV, at a point near k = (0.47, 0, 0). r²SCAN+rVV10's own gap is 0.33 eV, and its least direct gap is 0.59 eV. Here k is in the reciprocal axes of the conventional cell."]}, "run_times": {"this_calculation": ["HISS single point with band energies (16 atoms, 54 k-points, bands at 8 k-points): 6.9 min on 32 vCPUs (Intel Xeon)."]}}